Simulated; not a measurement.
{"formula": "C18H16N2O", "space_group": "P-1", "property": "Bader charges", "method": {"name": "r²SCAN+rVV10, with Bader's analysis of the density", "program": "our DFT code", "known_error": "In our tests on over 100 crystals, our DFT code's and VASP's mean charges of an element differed by 0.01 e in the median, and by about 0.3 e at most, in perchlorates, where our DFT code's match a calculation with all the electrons."}, "notes": ["Sites are numbered by element in the order of the structure's list, and are given only where an element's atoms differ by 0.05 e or more.", "A Bader charge is not an oxidation state: in a salt it's usually smaller, and in an alloy it also counts how the atoms share the space.", "Our own script averages the atoms' charges, and gives any maximum of the density on a bond between two like atoms of a non-metal or metalloid to those atoms.", "The remaining notes are on the crystal's structure and ground state.", "In a crystal of molecules, the gap in r²SCAN+rVV10 was typically 35 to 45% narrower than by G₀W₀ in our tests."], "values": {"mean_charges_e": {"C": 0.16, "H": 0.06, "O": -1.19, "N": -1.3}, "charges_of_unlike_sites_e": {"C1": -0.03, "C2": -0.05, "C3": 0.54, "C4": 0.54, "C5": 0.57, "C6": -0.01, "C7": -0.03, "C8": -0.06, "C9": 0.02, "C10": -0.01, "C11": 0.03, "C12": 0.57, "C13": -0.05, "C14": -0.05, "C15": 0.96, "C16": 0.0, "C17": -0.04, "C18": -0.05, "H1": 0.09, "H2": 0.07, "H3": 0.08, "H4": 0.08, "H5": 0.06, "H6": 0.09, "H7": 0.03, "H8": 0.01, "H9": 0.01, "H10": 0.08, "H11": 0.07, "H12": 0.0, "H13": 0.08, "H14": 0.08, "H15": 0.05, "H16": 0.09}, "mean_basin_volumes_Å3": {"C": 9.8, "H": 6.2, "O": 16.6, "N": 15.9}}, "structure": {"cell": {"a": 8.883, "b": 9.086, "c": 9.54, "alpha": 84.98, "beta": 71.24, "gamma": 65.11}, "sites": [["C", "2i", 0.016, 0.2363, 0.186], ["C", "2i", 0.0559, 0.1629, 0.3106], ["C", "2i", 0.0855, 0.8187, 0.1417], ["C", "2i", 0.1501, 0.2465, 0.0661], ["C", "2i", 0.1506, 0.5802, 0.2591], ["C", "2i", 0.2296, 0.0957, 0.3111], ["C", "2i", 0.2597, 0.7956, 0.0914], ["C", "2i", 0.2708, 0.0102, 0.4389], ["C", "2i", 0.2691, 0.396, 0.5254], ["C", "2i", 0.3284, 0.5477, 0.2197], ["C", "2i", 0.3178, 0.3723, 0.6674], ["C", "2i", 0.3533, 0.1174, 0.1852], ["C", "2i", 0.3827, 0.6577, 0.1293], ["C", "2i", 0.4211, 0.8855, 0.4451], ["C", "2i", 0.4183, 0.8192, 0.5943], ["C", "2i", 0.4178, 0.1925, 0.6849], ["C", "2i", 0.4302, 0.3311, 0.3933], ["C", "2i", 0.4541, 0.4038, 0.2632], ["H", "2i", 0.016, 0.073, 0.882], ["H", "2i", 0.0456, 0.8478, 0.5941], ["H", "2i", 0.116, 0.7178, 0.819], ["H", "2i", 0.124, 0.3004, 0.9655], ["H", "2i", 0.1043, 0.4925, 0.3199], ["H", "2i", 0.1639, 0.0477, 0.5431], ["H", "2i", 0.187, 0.3312, 0.5327], ["H", "2i", 0.1911, 0.5243, 0.5143], ["H", "2i", 0.1989, 0.4222, 0.7621], ["H", "2i", 0.2979, 0.8838, 0.0236], ["H", "2i", 0.3292, 0.1333, 0.6969], ["H", "2i", 0.3965, 0.439, 0.6645], ["H", "2i", 0.4162, 0.6503, 0.8177], ["H", "2i", 0.4879, 0.0762, 0.1825], ["H", "2i", 0.4517, 0.1744, 0.7873], ["H", "2i", 0.5194, 0.6368, 0.0901], ["O", "2i", 0.2936, 0.8873, 0.7058], ["N", "2i", 0.0318, 0.7114, 0.2219], ["N", "2i", 0.3154, 0.1914, 0.0664]], "relaxed_in": "r²SCAN+rVV10", "starting_structure": "a measured one from the Crystallography Open Database"}, "ground_state": {"method": "r²SCAN+rVV10", "program": "our DFT code", "energy_above_hull_meV_per_atom": 209, "magnetic_order": "none"}, "notes_on_the_results": {"notes": ["The basins leave out 2% of the cell, where the density is under 0.001 electrons per bohr³.", "The remaining notes are on the crystal's structure and ground state.", "Its volume ends 5% smaller than in the measured structure from which it began. The calculation leaves out thermal and zero-point expansion."]}, "run_times": {"this_property": ["Our DFT code, r²SCAN+rVV10 single point with Bader charges (74 atoms, 75 k-points): 52 s on 16 vCPUs (AMD EPYC)."]}}